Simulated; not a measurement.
{"formula": "C14H15NO2S", "space_group": "P-1", "property": "relaxed structure and formation energy", "method": {"name": "r²SCAN+rVV10", "program": "dft", "known_error": "On molecular and organic crystals with hydrogen in our tests, none with a Hubbard U, it put 14 formation energies 0.1 eV per atom below their measured enthalpies, and made volumes 5% too small, on average. Its competing phases and elements may have used any of our builds. Put on one zero, their energies agreed within 0.13 meV per atom in nine of ten, but about one magnetic run in fifty ended in another state."}, "notes": ["The hull is built from a list of measured and predicted phases of these elements, in the same method. Most of those were relaxed by a learned potential and then loosely by DFT, which in a few left the potential's cell as it was.", "The formation energy leaves out zero-point energy, which matters with so much hydrogen, and in our tests those of compounds rich in N–H bonds lay 0.06 to 0.19 eV per atom below their measured enthalpies.", "The cohesive energy is relative to free atoms, and not to free molecules.", "An organic compound can lie far above the hull and still keep, since its bonds change only over high barriers.", "The groups are judged by their atoms' distances, and leave out bonds to metals.", "A label such as C1 counts that element's sites, in the structure's order.", "The formation energy is relative to graphite, H₂ molecules, O₂ molecules, N₂ molecules and orthorhombic S₈.", "Our list of phases has no other structure of this formula, so none was compared.", "In a crystal of molecules, the gap in r²SCAN+rVV10 was typically 35 to 45% narrower than by G₀W₀ in our tests."], "values": {"formation_energy_eV_per_atom": -0.149, "energy_above_hull_meV_per_atom": 177, "cohesive_energy_eV_per_atom": 4.89, "band_gap_eV": 3.38, "gap_is_direct": true, "least_direct_gap_eV": 3.38, "density_g_per_cm3": 1.43, "volume_Å3_per_atom": 9.17, "magnetic_order": "none", "covalent_groups_of_non_metals_per_formula_unit": {"C14H15NO2S": 1}, "dimensions_of_bonding": 0, "is_polar": false, "nearest_neighbours_Å": {"H–N": 1.02, "C–H": 1.08, "C–C": 1.39, "O–S": 1.43}, "neighbours": {"C1, C3, C7, C8, C9, C11, C12 and C14": "1 H at 1.08 to 1.09 Å and 2 C at 1.39 to 1.40 Å (C–C–C 119 to 122°)", "C2 and C6": "3 H at 1.09 Å and 1 C at 1.50 Å", "C4 and C10": "3 C at 1.39 to 1.50 Å", "C5": "2 C at 1.39 Å and 1 N at 1.42 Å", "C13": "2 C at 1.39 Å (121° apart) and 1 S at 1.76 Å", "H1, H2, H3, H4, H5, H6, H7, H8, H9, H10, H11, H12, H14 and H15": "1 C at 1.08 to 1.09 Å", "H13": "1 N at 1.02 Å, facing 1 O at 1.83 Å (N–H···O 175°)", "O1 and O2": "1 S at 1.43 to 1.45 Å", "N": "1 H at 1.02 Å, 1 C at 1.42 Å and 1 S at 1.65 Å (C–N–S 123°)", "S": "2 O at 1.43 and 1.45 Å (120° apart), 1 N at 1.65 Å and 1 C at 1.76 Å"}, "lowest_mixture_of_other_formulas": [{"formula": "C", "share_of_atoms": 0.371}, {"formula": "CH4", "space_group": "I-43m", "share_of_atoms": 0.265, "formation_energy_eV_per_atom": -0.258, "structure_is_from": "the Materials Project"}, {"formula": "H2O", "space_group": "R-3", "share_of_atoms": 0.182, "formation_energy_eV_per_atom": -1.067, "structure_is_from": "the Materials Project"}, {"formula": "(NH4)2S", "space_group": "Fm-3m", "share_of_atoms": 0.125, "formation_energy_eV_per_atom": -0.377, "structure_is_from": "OQMD"}, {"formula": "(NH4)2S5", "space_group": "P2_1/c", "share_of_atoms": 0.057, "formation_energy_eV_per_atom": -0.3, "structure_is_from": "the Materials Project"}], "energy_above_that_mixture_meV_per_atom": 177}, "structure": {"cell": {"a": 8.469, "b": 8.463, "c": 8.962, "alpha": 86.58, "beta": 79.08, "gamma": 73.57}, "sites": [["C", "2i", 0.0229, 0.1907, 0.0493], ["C", "2i", 0.0496, 0.0876, 0.3156], ["C", "2i", 0.0804, 0.1902, 0.8938], ["C", "2i", 0.1158, 0.0879, 0.1483], ["C", "2i", 0.2368, 0.0867, 0.8338], ["C", "2i", 0.2473, 0.4371, 0.1805], ["C", "2i", 0.2708, 0.9832, 0.0857], ["C", "2i", 0.2894, 0.6309, 0.3616], ["C", "2i", 0.3316, 0.9831, 0.9305], ["C", "2i", 0.3571, 0.5165, 0.244], ["C", "2i", 0.3686, 0.4492, 0.7536], ["C", "2i", 0.3899, 0.7056, 0.4213], ["C", "2i", 0.4391, 0.3354, 0.6365], ["C", "2i", 0.4709, 0.5223, 0.8121], ["H", "2i", 0.0309, 0.7909, 0.6465], ["H", "2i", 0.0046, 0.2675, 0.8186], ["H", "2i", 0.0246, 1.0004, 0.6556], ["H", "2i", 0.0997, 0.7296, 0.9048], ["H", "2i", 0.1513, 0.0538, 0.3801], ["H", "2i", 0.1404, 0.4276, 0.2665], ["H", "2i", 0.1567, 0.6589, 0.4081], ["H", "2i", 0.1983, 0.5095, 0.0856], ["H", "2i", 0.2349, 0.4808, 0.7954], ["H", "2i", 0.3153, 0.3144, 0.137], ["H", "2i", 0.3463, 0.9017, 0.1594], ["H", "2i", 0.3363, 0.7929, 0.5134], ["H", "2i", 0.4095, -0.0149, 0.6465], ["H", "2i", 0.4165, 0.6128, 0.9018], ["H", "2i", 0.4538, 0.9036, 0.8836], ["O", "2i", 0.1439, 0.3505, 0.5835], ["O", "2i", 0.3931, 0.1705, 0.4196], ["N", "2i", 0.3001, 0.0764, 0.6751], ["S", "2i", 0.3092, 0.2394, 0.567]], "relaxed_in": "r²SCAN+rVV10", "before_relaxation": {"source": "a measured one from the Crystallography Open Database", "space_group": "P-1", "cell": {"a": 8.642, "b": 8.802, "c": 9.251, "alpha": 88.19, "beta": 77.01, "gamma": 74.81}, "sites": [["C", "2i", 0.0294, 0.19, 0.0526], ["C", "2i", 0.0436, 0.0929, 0.3082], ["C", "2i", 0.0885, 0.1909, 0.9012], ["C", "2i", 0.1131, 0.0928, 0.1438], ["C", "2i", 0.2395, 0.0923, 0.8381], ["C", "2i", 0.2561, 0.4335, 0.1927], ["C", "2i", 0.2621, 0.9926, 0.078], ["C", "2i", 0.2964, 0.6345, 0.3566], ["C", "2i", 0.3257, 0.993, 0.9273], ["C", "2i", 0.3639, 0.5162, 0.2502], ["C", "2i", 0.3685, 0.4513, 0.7487], ["C", "2i", 0.3933, 0.7097, 0.4103], ["C", "2i", 0.4391, 0.3326, 0.6428], ["C", "2i", 0.4684, 0.5245, 0.8022], ["H", "2i", 0.0165, 0.8019, 0.6569], ["H", "2i", 0.0271, 0.2574, 0.8425], ["H", "2i", 0.0289, 0.9751, 0.6719], ["H", "2i", 0.0718, 0.7416, 0.9054], ["H", "2i", 0.1317, 0.0559, 0.3584], ["H", "2i", 0.162, 0.431, 0.2702], ["H", "2i", 0.1831, 0.6643, 0.3931], ["H", "2i", 0.2201, 0.4893, 0.1103], ["H", "2i", 0.255, 0.482, 0.784], ["H", "2i", 0.3175, 0.3278, 0.1611], ["H", "2i", 0.3212, 0.9232, 0.1364], ["H", "2i", 0.3455, 0.7895, 0.4827], ["H", "2i", 0.382, 0.006, 0.657], ["H", "2i", 0.4208, 0.6033, 0.8755], ["H", "2i", 0.4277, 0.9255, 0.8858], ["O", "2i", 0.1537, 0.3361, 0.5972], ["O", "2i", 0.3995, 0.1667, 0.4336], ["N", "2i", 0.305, 0.0818, 0.6813], ["S", "2i", 0.3146, 0.2336, 0.578]]}}, "measured": ["Measured at an unlisted temperature: a = 8.642 Å, b = 8.802 Å, c = 9.251 Å, α = 88.19°, β = 77.01° and γ = 74.81° (Khan et al., Acta Crystallographica E, 2010; COD 2225461). The relaxed volume is 8.5% smaller. In the measured cell, the relaxed fractional coordinates put every atom but H within 0.20 Å of its measured place, and every H within 0.36 Å. A measured place of H is often rough, above all where it was found with X-rays, which hardly see H and put it too near the atom that it is bonded to."], "notes_on_the_results": {"notes": ["DFT reaches this structure both by itself and after a learned potential has taken the relaxation's first steps. No distortion of lower symmetry was looked for, except any that an order of spins or orbitals brings, so the crystal may be unstable against one.", "Its volume ends 9% smaller than in the measured structure from which it began. The calculation leaves out thermal and zero-point expansion.", "The strongest bonds, judged by their lengths, form separate C₁₄H₁₅O₂NS groups, and the shortest contact between those is H–O at 1.83 Å. Between atoms other than H it is O–N at 2.85 Å.", "No moments survive from a start with parallel spins.", "The band gap is direct, at the zone-boundary point k = (0.5, 0, 0.5). The valence bands are as high at a point near k = (0.3, 0.18, 0.44), to within 0.01 eV. Here k is in the reciprocal axes of the conventional cell."]}, "run_times": {"relaxation_and_ground_state": ["The learned potential PET-MAD, first guess at the structure, which DFT may not use (66 atoms): 62 s on 4 vCPUs (AMD EPYC).", "r²SCAN+rVV10 single point, 2 runs (66 atoms, 18 k-points, spin-polarised): 17 to 24 s each on 16 vCPUs (Intel Xeon).", "r²SCAN+rVV10 relaxation, 5 runs (66 atoms): from 14 s (12 k-points, 2 steps) to 91 s (18 k-points, 16 steps) on 16 vCPUs (Intel Xeon), summing to 3.1 min.", "r²SCAN+rVV10 single point with band energies, 2 runs (66 atoms, 3×3×3 k-mesh): 21 s (bands at 23 k-points) and 1.7 min (bands at 78 k-points) on 16 vCPUs (Intel Xeon).", "Together these used 97 vCPU-minutes."]}}